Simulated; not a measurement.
{"formula": "LiMnBr4", "space_group": "P2/m", "property": "electric field gradients and quadrupole couplings", "method": {"name": "r²SCAN+U+rVV10 (U = 1.7 eV on Mn)", "program": "dft", "known_error": "In our tests on 74 crystals, none a known magnet or with a U, 83 quadrupole couplings lay typically 10% from the measured ones, but small ones can be far off, and in four salts with nearly degenerate d orbitals Fe's Mössbauer splittings were mostly 1.6 to 3 times too large."}, "notes": ["The gradients are for atoms at rest. Vzz is the tensor's principal value of largest size. A coupling is the size of eQVzz/h, for the isotope's tabulated quadrupole moment Q (Stone, IAEA, INDC(NDS)-0833, 2021). A site's number counts its element's sites in the structure's order.", "The gradients are those of the magnetic state, whose order, uneven filling of the orbitals or slight distortion can give a site a gradient or an asymmetry that the structure's symmetry forbids. Where it makes a site's atoms differ, the largest is given. An NQR line leaves out the hyperfine field of that order, which would split it.", "The remaining notes are on the crystal's structure and ground state.", "r²SCAN+U+rVV10 can choose the wrong magnetic order, or give one to a crystal that really has none."], "caution": "Some of these results are doubtful; see the notes after them.", "structure": {"cell": {"a": 6.436, "b": 3.809, "c": 6.139, "beta": 88.48}, "sites": [["Li", "1a", 0, 0, 0], ["Mn", "1e", 0.5, 0.5, 0], ["Br", "2m", 0.338, 0, 0.7581], ["Br", "2n", 0.1848, 0.5, 0.2382]], "relaxed_in": "r²SCAN+U+rVV10 (U = 1.7 eV on Mn)", "starting_structure": "a calculated one from the Alexandria database"}, "values": {"sites": {"Li": {"Vzz_1e21_V_per_m2": -0.02}, "Mn": {"Vzz_1e21_V_per_m2": 1.35, "asymmetry": 0.28, "isotope": "55Mn", "quadrupole_coupling_size_MHz": 10.7, "highest_NQR_line_MHz": 3.17}, "Br1": {"Vzz_1e21_V_per_m2": -20.5, "asymmetry": 0.52, "Vzz_axis": "towards a neighbouring Li", "isotope": "79Br", "quadrupole_coupling_size_MHz": 153, "highest_NQR_line_MHz": 79.8}, "Br2": {"Vzz_1e21_V_per_m2": 36.3, "asymmetry": 0.04, "Vzz_axis": "towards a neighbouring Mn", "isotope": "79Br", "quadrupole_coupling_size_MHz": 271, "highest_NQR_line_MHz": 136}}}, "ground_state": {"method": "r²SCAN+U+rVV10", "program": "dft", "energy_above_hull_meV_per_atom": 48, "magnetic_order": "ferromagnetic"}, "notes_on_the_results": {"notes": ["By Löwdin's projections, Br1's p orbital along the axis of Vzz holds 1.93 electrons, and the two across it 1.78 each on average; Br2's p orbital along the axis of Vzz holds 1.62 electrons, and the two across it 1.93 each on average. These counts move charge from anions to cations, so they compare only between sites with like neighbours, and to about 0.03 electron. In our tests such counts followed large changes of a gradient, but not always those of about 10%.", "At Li and Mn, a coarser mesh of k-points may change the gradient by up to a quarter, or by 0.04 × 10²¹ V/m² where it is small.", "At Li the asymmetry comes out as 0.61, and 7Li's coupling and highest NQR line as 0.019 and 0.01 MHz. Only Vzz is given as a value, and it shows only that the gradient is near zero, since in a metal so small a one may be mostly the k-mesh's noise.", "The remaining notes are on the crystal's structure and ground state.", "Another structure of this formula, one built by analogy with a form of LiMnCl₄, in space group P-1, lies 9 meV per atom below the crystal.", "The electrons with a U may settle in several states, and this is the lowest that a search found in this cell.", "The crystal comes out as a metal with its U, which suits insulators: a U favours moments, and an order of charges or orbitals that would open a gap can be missed."]}, "run_times": {"this_property": ["r²SCAN+U+rVV10 single point with electric field gradients, 2 runs (6 atoms, spin-polarised): 48 s (1,260 k-points) and 2.1 min (2,700 k-points) on 16 vCPUs (Intel Xeon).", "r²SCAN+U+rVV10 single point (6 atoms, 576 k-points, spin-polarised): 31 s on 16 vCPUs (Intel Xeon).", "Together these used 55 vCPU-minutes."]}}